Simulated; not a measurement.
{"series": "Core levels of the products of the adsorption of InMe3 on the hydroxylated (100) faces of Si and Ge", "what_changes": "the share of Ge", "about": "These values are gathered from the members' own records, and the series may have further members that aren't given here. A pair of members is compared in the methods that have both. The methods disagree on it if two put it in opposite orders, each by more than any stated margin, and it's otherwise too close to tell if one is within that margin. Signs are counted likewise. A percentage is null where the mean size is within the margin. Agreement between methods doesn't show that they're right.", "quantities": [{"quantity": "In 3d5/2 binding energy from the clean face's vacuum level, in eV", "methods_and_checks": ["Plane-wave PAW DFT in VASP 6.6.1, as the difference of total energies with and without a core hole, corrected on a surface for the hole's periodic images. Each functional takes the same structure, which r²SCAN+rVV10 in our DFT code relaxed, mostly from a learned potential's proposal. Each element's binding energies are tied to one measured line, so the functionals' agreement on their size shows little, and it's their changes between members that test them. The runs have a frozen core, and on our test molecules r²SCAN's 2p shifts of Al, Si, P and S were on average 6 to 7% larger than all-electron PySCF's, by up to 0.6 eV, and some metals' were off by as large a share or more. A small shift whose initial- and final-state parts nearly cancel can be off by a larger one. A member with unlike atoms of an element gives the sort that its note names. Unless the quantity names an element, that atom can be of another element from one member to the next, as the one that binds comes first. Outside metals each face has its own zero, its vacuum level, so a change of binding energy between faces includes that of their potentials, and spectra wouldn't show it as it stands. Members can differ in their site and coverage, and their own records have the known errors."], "members": [{"member": "Si₀.₅Ge₀.₅(100), with OH on each dimer's Si and H on its Ge, on alternate sides of the row", "note": "3d5/2 of In in C2H6In, bonded to 2 C, and to O and Ge of the surface; its sort is unchecked against measurements", "r²SCAN": 448.82, "HSE06": 448.85, "PBEsol": 448.75}, {"member": "Ge(100)-(2×1), with one OH and one H on each dimer, and every OH on the same side of the row", "note": "3d5/2 of In in C2H6In, bonded to 2 C, and to 2 O of the surface; its sort is unchecked against measurements", "r²SCAN": 449.57, "HSE06": 449.59, "PBEsol": 449.46}], "agreement": {"margin": 0.1, "all methods": {"on_each_member's_sign": {"agree": 2, "disagree": 0}, "on_each_pair's_order": {"agree": 1, "disagree": 0}}, "HSE06 against r²SCAN": {"on_each_member's_sign": {"agree": 2, "disagree": 0}, "on_each_pair's_order": {"agree": 1, "disagree": 0}, "mean_difference": 0.025, "mean_absolute_difference_as_percent_of_the_mean_size": 0.0, "mean_absolute_difference_in_changes_between_members_as_percent_of_their_mean_size": 1.3}, "PBEsol against r²SCAN": {"on_each_member's_sign": {"agree": 2, "disagree": 0}, "on_each_pair's_order": {"agree": 1, "disagree": 0}, "mean_difference": -0.09, "mean_absolute_difference_as_percent_of_the_mean_size": 0.0, "mean_absolute_difference_in_changes_between_members_as_percent_of_their_mean_size": 5.3}}}, {"quantity": "shift from free InMe3's In bonded to 3 C, in eV", "methods_and_checks": ["Plane-wave PAW DFT in VASP 6.6.1, as the difference of total energies with and without a core hole, corrected on a surface for the hole's periodic images. Each functional takes the same structure, which r²SCAN+rVV10 in our DFT code relaxed, mostly from a learned potential's proposal. Each element's binding energies are tied to one measured line, so the functionals' agreement on their size shows little, and it's their changes between members that test them. The runs have a frozen core, and on our test molecules r²SCAN's 2p shifts of Al, Si, P and S were on average 6 to 7% larger than all-electron PySCF's, by up to 0.6 eV, and some metals' were off by as large a share or more. A small shift whose initial- and final-state parts nearly cancel can be off by a larger one. A member with unlike atoms of an element gives the sort that its note names. Unless the quantity names an element, that atom can be of another element from one member to the next, as the one that binds comes first. Outside metals each face has its own zero, its vacuum level, so a change of binding energy between faces includes that of their potentials, and spectra wouldn't show it as it stands. Members can differ in their site and coverage, and their own records have the known errors."], "members": [{"member": "Si₀.₅Ge₀.₅(100), with OH on each dimer's Si and H on its Ge, on alternate sides of the row", "note": "3d5/2 of In in C2H6In, bonded to 2 C, and to O and Ge of the surface; counted from free InMe3's In bonded to 3 C; its sort is unchecked against measurements", "r²SCAN": -1.67, "HSE06": -1.65, "PBEsol": -1.76}, {"member": "Ge(100)-(2×1), with one OH and one H on each dimer, and every OH on the same side of the row", "note": "3d5/2 of In in C2H6In, bonded to 2 C, and to 2 O of the surface; counted from free InMe3's In bonded to 3 C; its sort is unchecked against measurements", "r²SCAN": -0.92, "HSE06": -0.9, "PBEsol": -1.04}], "agreement": {"margin": 0.1, "all methods": {"on_each_member's_sign": {"agree": 2, "disagree": 0}, "on_each_pair's_order": {"agree": 1, "disagree": 0}}, "HSE06 against r²SCAN": {"on_each_member's_sign": {"agree": 2, "disagree": 0}, "on_each_pair's_order": {"agree": 1, "disagree": 0}, "mean_difference": 0.02, "mean_absolute_difference_as_percent_of_the_mean_size": 1.5, "mean_absolute_difference_in_changes_between_members_as_percent_of_their_mean_size": 0.0}, "PBEsol against r²SCAN": {"on_each_member's_sign": {"agree": 2, "disagree": 0}, "on_each_pair's_order": {"agree": 1, "disagree": 0}, "mean_difference": -0.105, "mean_absolute_difference_as_percent_of_the_mean_size": 8.1, "mean_absolute_difference_in_changes_between_members_as_percent_of_their_mean_size": 4.0}}}, {"quantity": "C 1s binding energy from the clean face's vacuum level, in eV", "methods_and_checks": ["Plane-wave PAW DFT in VASP 6.6.1, as the difference of total energies with and without a core hole, corrected on a surface for the hole's periodic images. Each functional takes the same structure, which r²SCAN+rVV10 in our DFT code relaxed, mostly from a learned potential's proposal. Each element's binding energies are tied to one measured line, so the functionals' agreement on their size shows little, and it's their changes between members that test them. The runs have a frozen core, and on our test molecules r²SCAN's 2p shifts of Al, Si, P and S were on average 6 to 7% larger than all-electron PySCF's, by up to 0.6 eV, and some metals' were off by as large a share or more. A small shift whose initial- and final-state parts nearly cancel can be off by a larger one. A member with unlike atoms of an element gives the sort that its note names. Unless the quantity names an element, that atom can be of another element from one member to the next, as the one that binds comes first. Outside metals each face has its own zero, its vacuum level, so a change of binding energy between faces includes that of their potentials, and spectra wouldn't show it as it stands. Members can differ in their site and coverage, and their own records have the known errors."], "members": [{"member": "Si₀.₅Ge₀.₅(100), with OH on each dimer's Si and H on its Ge, on alternate sides of the row", "note": "1s of C in CH3, bonded to 3 H, and to Si of the surface; its sort is unchecked against measurements", "r²SCAN": 288.33, "HSE06": 288.38, "PBEsol": 288.31}, {"member": "Ge(100)-(2×1), with one OH and one H on each dimer, and every OH on the same side of the row", "note": "1s of C in CH3, bonded to 3 H, and to Ge of the surface; its sort is unchecked against measurements", "r²SCAN": 288.84, "HSE06": 288.89, "PBEsol": 288.84}], "agreement": {"margin": 0.1, "all methods": {"on_each_member's_sign": {"agree": 2, "disagree": 0}, "on_each_pair's_order": {"agree": 1, "disagree": 0}}, "HSE06 against r²SCAN": {"on_each_member's_sign": {"agree": 2, "disagree": 0}, "on_each_pair's_order": {"agree": 1, "disagree": 0}, "mean_difference": 0.05, "mean_absolute_difference_as_percent_of_the_mean_size": 0.0, "mean_absolute_difference_in_changes_between_members_as_percent_of_their_mean_size": 0.0}, "PBEsol against r²SCAN": {"on_each_member's_sign": {"agree": 2, "disagree": 0}, "on_each_pair's_order": {"agree": 1, "disagree": 0}, "mean_difference": -0.01, "mean_absolute_difference_as_percent_of_the_mean_size": 0.0, "mean_absolute_difference_in_changes_between_members_as_percent_of_their_mean_size": 3.9}}}, {"quantity": "shift from free InMe3's C bonded to 3 H and In, in eV", "methods_and_checks": ["Plane-wave PAW DFT in VASP 6.6.1, as the difference of total energies with and without a core hole, corrected on a surface for the hole's periodic images. Each functional takes the same structure, which r²SCAN+rVV10 in our DFT code relaxed, mostly from a learned potential's proposal. Each element's binding energies are tied to one measured line, so the functionals' agreement on their size shows little, and it's their changes between members that test them. The runs have a frozen core, and on our test molecules r²SCAN's 2p shifts of Al, Si, P and S were on average 6 to 7% larger than all-electron PySCF's, by up to 0.6 eV, and some metals' were off by as large a share or more. A small shift whose initial- and final-state parts nearly cancel can be off by a larger one. A member with unlike atoms of an element gives the sort that its note names. Unless the quantity names an element, that atom can be of another element from one member to the next, as the one that binds comes first. Outside metals each face has its own zero, its vacuum level, so a change of binding energy between faces includes that of their potentials, and spectra wouldn't show it as it stands. Members can differ in their site and coverage, and their own records have the known errors."], "members": [{"member": "Si₀.₅Ge₀.₅(100), with OH on each dimer's Si and H on its Ge, on alternate sides of the row", "note": "1s of C in CH3, bonded to 3 H, and to Si of the surface; counted from free InMe3's C bonded to 3 H and In; its sort is unchecked against measurements", "r²SCAN": -1.02, "HSE06": -1.01, "PBEsol": -1.16}, {"member": "Ge(100)-(2×1), with one OH and one H on each dimer, and every OH on the same side of the row", "note": "1s of C in CH3, bonded to 3 H, and to Ge of the surface; counted from free InMe3's C bonded to 3 H and In; its sort is unchecked against measurements", "r²SCAN": -0.51, "HSE06": -0.5, "PBEsol": -0.64}], "agreement": {"margin": 0.1, "all methods": {"on_each_member's_sign": {"agree": 2, "disagree": 0}, "on_each_pair's_order": {"agree": 1, "disagree": 0}}, "HSE06 against r²SCAN": {"on_each_member's_sign": {"agree": 2, "disagree": 0}, "on_each_pair's_order": {"agree": 1, "disagree": 0}, "mean_difference": 0.01, "mean_absolute_difference_as_percent_of_the_mean_size": 1.3, "mean_absolute_difference_in_changes_between_members_as_percent_of_their_mean_size": 0.0}, "PBEsol against r²SCAN": {"on_each_member's_sign": {"agree": 2, "disagree": 0}, "on_each_pair's_order": {"agree": 1, "disagree": 0}, "mean_difference": -0.135, "mean_absolute_difference_as_percent_of_the_mean_size": 17.6, "mean_absolute_difference_in_changes_between_members_as_percent_of_their_mean_size": 2.0}}}, {"quantity": "shift from the substrate's own line, of a surface atom that the species has changed, in eV", "methods_and_checks": ["Plane-wave PAW DFT in VASP 6.6.1, as the difference of total energies with and without a core hole, corrected on a surface for the hole's periodic images. Each functional takes the same structure, which r²SCAN+rVV10 in our DFT code relaxed, mostly from a learned potential's proposal. Each element's binding energies are tied to one measured line, so the functionals' agreement on their size shows little, and it's their changes between members that test them. The runs have a frozen core, and on our test molecules r²SCAN's 2p shifts of Al, Si, P and S were on average 6 to 7% larger than all-electron PySCF's, by up to 0.6 eV, and some metals' were off by as large a share or more. A small shift whose initial- and final-state parts nearly cancel can be off by a larger one. A member with unlike atoms of an element gives the sort that its note names. Unless the quantity names an element, that atom can be of another element from one member to the next, as the one that binds comes first. Outside metals each face has its own zero, its vacuum level, so a change of binding energy between faces includes that of their potentials, and spectra wouldn't show it as it stands. Members can differ in their site and coverage, and their own records have the known errors."], "members": [{"member": "Si₀.₅Ge₀.₅(100), with OH on each dimer's Si and H on its Ge, on alternate sides of the row", "note": "2p3/2 of surface Si bonded to O, Si and Ge, and to C of the species; its sort is unchecked against measurements", "r²SCAN": 0.99, "HSE06": 0.96, "PBEsol": 0.84}, {"member": "Ge(100)-(2×1), with one OH and one H on each dimer, and every OH on the same side of the row", "note": "3d5/2 of surface Ge bonded to 3 Ge, and to C of the species; its sort is unchecked against measurements", "r²SCAN": 0.16, "HSE06": 0.15, "PBEsol": 0.14}], "agreement": {"margin": 0.1, "all methods": {"on_each_member's_sign": {"agree": 2, "disagree": 0}, "on_each_pair's_order": {"agree": 1, "disagree": 0}}, "HSE06 against r²SCAN": {"on_each_member's_sign": {"agree": 2, "disagree": 0}, "on_each_pair's_order": {"agree": 1, "disagree": 0}, "mean_difference": -0.02, "mean_absolute_difference_as_percent_of_the_mean_size": 3.5, "mean_absolute_difference_in_changes_between_members_as_percent_of_their_mean_size": 2.4}, "PBEsol against r²SCAN": {"on_each_member's_sign": {"agree": 2, "disagree": 0}, "on_each_pair's_order": {"agree": 1, "disagree": 0}, "mean_difference": -0.085, "mean_absolute_difference_as_percent_of_the_mean_size": 14.8, "mean_absolute_difference_in_changes_between_members_as_percent_of_their_mean_size": 15.7}}}]}